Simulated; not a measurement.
{"formula": "BaPt2P3", "space_group": "P2_1/c", "property": "spin–orbit splittings at the band edges", "method": {"name": "r²SCAN with spin–orbit coupling", "program": "dft", "known_error": "In our tests on 11 semiconductors with no atom heavier than tellurium, r²SCAN's split-off energies were typically 5% under the measured ones (in Carrier and Wei, arXiv:cond-mat/0403409), while its gaps are usually too narrow, and its spin splittings have had only one test against measurement (Sakano et al., arXiv:1205.3005)."}, "notes": ["The bands, and so the gap, were made self-consistent with spin–orbit coupling, with no atom moved.", "The crystal has an inversion, which with time reversal keeps every level twofold, so no band's spins are split.", "Coordinates of k are in the reciprocal axes of the conventional cell."], "caution": "The crystal's structure or ground state is in some doubt; see the notes after the results.", "values": {"r²SCAN_gap_without_the_coupling_eV": 0.18, "r²SCAN_gap_with_the_coupling_eV": 0.17, "valence_top_at": "zone-boundary point k = (0.5, 0, 0)", "conduction_bottom_at": "near k = (0.5, 0.45, 0)", "valence_spin_splitting_meV": 0, "valence_spin_splitting_coefficient_α_eV_Å": 0, "conduction_spin_splitting_meV": 0, "conduction_spin_splitting_coefficient_α_eV_Å": 0}, "structure": {"cell": {"a": 8.365, "b": 5.802, "c": 11.7, "beta": 106.78}, "sites": [["Ba", "4e", 0.2403, 0.0861, 0.3521], ["Pt", "2a", 0, 0, 0], ["Pt", "2b", 0.5, 0, 0], ["Pt", "4e", 0.3384, 0.5161, 0.1613], ["P", "4e", 0.0693, 0.1207, 0.5699], ["P", "4e", 0.2757, 0.6158, 0.5829], ["P", "4e", 0.4551, 0.1522, 0.1746]], "relaxed_in": "r²SCAN", "starting_structure": "a calculated one from the Materials Project"}, "ground_state": {"method": "r²SCAN", "program": "dft", "energy_above_hull_meV_per_atom": 0, "magnetic_order": "none"}, "notes_on_the_results": {"notes": ["Without the coupling, neither edge is a threefold level that lies clear of the other bands, so no split-off energy is given.", "The remaining notes are on the crystal's structure and ground state.", "In r²SCAN, a gap as narrow as this crystal's is often half the real one, or less."]}, "run_times": {"this_property": ["r²SCAN+SOC single point with band energies (24 atoms, 36 k-points, with a search for the band edges over many further k-points): 36 s on 16 vCPUs (AMD EPYC)."]}}